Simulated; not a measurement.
{"what": "The passage of one Sc atom through monolayer 1H-TaS₂ with one S vacancy in the upper face.", "series": ["Metals through monolayer 1H-TaS₂ with one S vacancy in the upper face (the metal changes)", "Sc through openings in monolayer 1H-TaS₂ (the opening changes)", "Sc through sheets with one chalcogen vacancy in the upper face (the sheet changes)"], "method": "Plane-wave PAW DFT in our DFT code, with a smooth cutoff about 330 eV, Gaussian smearing of 0.1 eV, a dipole correction and a search for lower electronic states at each minimum and top. Structures, and every value that names no other method, are from rev-vdW-DF2 on a shifted 2×2 k-mesh, at its own lattice constant. The values of r²SCAN+rVV10, RPBE are single points at those structures, and not their own minima or saddles. RPBE has no dispersion. In our tests r²SCAN+rVV10 made cells of this sheet magnetic with no guest, which is probably false and makes that method's values noisy. Each value under energies includes the change that rev-vdW-DF2 gave on a shifted 4×4 k-mesh. The periodic cell is neutral, with one guest, and the sheet free-standing, with no substrate, metal film or field. Energies are static, with no zero-point or thermal terms, and with collinear spin and no spin–orbit coupling.", "search": "The learned potential PET-MAD-S 1.6 proposed the structures: it dropped the atom on up to ten spots of each face (or of one, where they're alike) and put it at 16 random places in the sheet, all within 2.5 Å of the defect's middle, and relaxed 15 ways through, of which 2 had their minima relaxed in DFT. The minima and tops given here were then relaxed in rev-vdW-DF2, with every atom free and the cell fixed, the tops by a climbing elastic band. The atom was also dropped into the widest channel in rev-vdW-DF2 itself. The path is the lowest over all those hops, which may be joined through copies by symmetry. Hops that looked far lower than the highest weren't climbed. No path was tried on which the atom stays behind in place of one of the sheet's, so a lower route may exist. The landings and the path were chosen on the coarser k-mesh. In choosing the deepest minimum, one more within 0.15 eV of the lowest was also compared on the finer one.", "lab_check": "The barriers are unchecked, as we found no measured one for a metal's passage through a known opening. Against related measurements, mostly on supported sheets or bulk crystals, r²SCAN+rVV10 missed two of our marks. Taking a top under the free atom's energy plus 0.3 eV as passable, it gave 4 of 5 reported outcomes (3 of them inferred with DFT's help), but not the only one that was blocked, Au at bilayer silica. For K on graphene it gave a binding 46% (0.46 eV) stronger, and a height just over 7% lower, than those on graphite, against marks of 25% and 7%. It met our marks on 6 bond lengths in graphene's holes (1.2% off on average; 4 are EXAFS fits of N-doped carbon powders) and on adatoms' sites and magnetism (5 of 6 right, but not Co's site).", "known_errors": "The search can miss a lower path or minimum. A second one, with other random starts and twice the effort, moved 5 of 58 random cases' barriers by over 0.1 eV: one down by 0.4 eV (53%), and four up by 8 to 14%. Another learned potential led DFT to a barrier over 0.1 eV lower in 2 of 27 (by 4 to 5%), and to such a deeper minimum in 1 of 28 (by 7% of its binding). Cells about twice as large moved 10 barriers by 0.05 eV on average (1.5% of their mean, but 45% of the smallest), and their binding energies by up to 7%, though the cases that depend most on the k-mesh weren't among them. In 4 cases VASP, on the same structures, differed by up to 0.02 eV in the barrier (at most 8%) and up to 0.13 eV in the binding energy (29% of that one).", "definitions": "A minimum counts if the guest has pulled none of the sheet's atoms from its place and lies within 3.3 Å of the defect's axis, or else only where no other was found. A landing is the lowest such one that an atom dropped from that side relaxed into, which can lie within the sheet, or at which the proposed paths stopped at over 2.1 Å from the middle on that side, if the way from there has the same top. A barrier is the path's top over that landing, so it leaves out the energy to get away again afterwards. The binding energy is the free atom's and the empty sheet's, less that of the deepest minimum that counts, which needn't lie on the path. A height is over the sheet's middle plane, as that lies about the atom. The solid metal is hcp Sc.", "empty_sheet": {"cell": "Ta16S31", "unstrained_lattice_constant_A": 3.325, "faces_are_alike": false, "widest_straight_channel_radius_to_the_nuclei_A": 1.9, "cell_moment_muB": {"rev-vdW-DF2": 0.0, "r²SCAN+rVV10": 0.07, "RPBE": 0.0}, "work_function_of_the_upper_face_eV": 5.92, "about": "This is the lowest form that was found from starts near the plain cut. One whose atoms have hopped to other sites could be lower.", "largest_move_as_the_opening_relaxed_A": 0.66}, "free_atom_moment_muB": {"rev-vdW-DF2": 1.0, "r²SCAN+rVV10": 1.0, "RPBE": 1.0}, "energies": {"barrier_from_above_eV": {"rev-vdW-DF2": 2.71, "r²SCAN+rVV10": 2.86, "RPBE": 2.59}, "barrier_from_below_eV": {"rev-vdW-DF2": 2.74, "r²SCAN+rVV10": 2.76, "RPBE": 2.65}, "binding_energy_eV": {"rev-vdW-DF2": 5.58, "r²SCAN+rVV10": 5.6, "RPBE": 4.97}, "top_over_the_free_atom_eV": {"rev-vdW-DF2": -2.85, "r²SCAN+rVV10": -2.85, "RPBE": -2.32}, "deepest_minimum_over_the_solid_metal_eV": {"rev-vdW-DF2": -1.46}, "top_over_the_solid_metal_eV": {"rev-vdW-DF2": 1.27}, "deepest_minimum_over_an_adatom_on_the_perfect_sheet_eV": {"rev-vdW-DF2": 0.82, "r²SCAN+rVV10": 0.66, "RPBE": 0.69}, "top_over_an_adatom_on_the_perfect_sheet_eV": {"rev-vdW-DF2": 3.56, "r²SCAN+rVV10": 3.42, "RPBE": 3.35}}, "rates": {"about": "log₁₀ of the passages a second of an atom at the upper landing, by Arrhenius's law with an assumed, and not calculated, attempt frequency of 10¹³ per second. It leaves out getting away on the far side, and the atom's leaving by easier ways.", "at_100_C": {"rev-vdW-DF2": -23.6, "r²SCAN+rVV10": -25.6, "RPBE": -22.0, "spread_in_decades": 3.6}, "at_400_C": {"rev-vdW-DF2": -7.3, "r²SCAN+rVV10": -8.4, "RPBE": -6.4, "spread_in_decades": 2.0}}, "landing_from_above": {"nearest_neighbours_A": {"S": [2.35, 2.36, 2.39], "Ta": [3.17, 3.17, 3.27]}, "guest_hirshfeld_moment_muB": 0.0, "guest_bader_charge_e": 1.53, "largest_move_of_a_sheet_atom_A": 1.76, "cell_moment_muB": {"rev-vdW-DF2": 0.0, "r²SCAN+rVV10": 1.99, "RPBE": 0.0}, "work_function_of_the_upper_face_eV": 4.91}, "landing_from_below": {"height_A": -2.68, "nearest_neighbours_A": {"S": [2.32, 2.35, 2.35], "Ta": [3.26, 3.26, 3.31]}, "guest_hirshfeld_moment_muB": 0.0, "guest_bader_charge_e": 1.57, "largest_move_of_a_sheet_atom_A": 0.83, "cell_moment_muB": {"rev-vdW-DF2": 0.0, "r²SCAN+rVV10": 0.89, "RPBE": 0.0}, "work_function_of_the_upper_face_eV": 6.0}, "top_of_the_path": {"height_A": -0.17, "nearest_neighbours_A": {"S": [2.39, 2.4, 2.44, 2.5], "Ta": [3.03, 3.18, 3.31, 3.37]}, "guest_hirshfeld_moment_muB": 0.0, "guest_bader_charge_e": 1.56, "sheet_bonds_opened": ["S–Ta from 2.38 to 4.33 Å", "S–Ta from 2.42 to 4.45 Å", "S–Ta from 2.50 to 4.05 Å", "S–Ta from 2.50 to 4.61 Å"], "sheet_bonds_made": ["S–Ta from 5.07 to 2.68 Å", "S–Ta from 3.88 to 2.45 Å"], "largest_move_of_a_sheet_atom_A": 2.54, "cell_moment_muB": {"rev-vdW-DF2": 0.0, "r²SCAN+rVV10": 0.0, "RPBE": 0.0}, "work_function_of_the_upper_face_eV": 5.58, "energy_of_bending_the_sheet_alone_eV": 4.59}, "lower_minimum_away_from_the_opening": {"under_the_deepest_that_counts_eV": 0.2, "height_A": 2.62, "from_the_axis_A": 3.87, "nearest_neighbours_A": {"S": [2.32, 2.35, 2.35], "Ta": [3.18, 3.23, 3.23]}}, "path": {"about": "From above to below, in rev-vdW-DF2, without the finer mesh. Energies count from the landing from above, and the images' include the smearing's entropy.", "steps": [{"minimum_eV": 0.0, "height_A": 2.45, "nearest_neighbours_A": {"S": [2.35, 2.36, 2.39], "Ta": [3.17, 3.17, 3.27]}}, {"hop": "not climbed, as it looked far lower than the highest"}, {"minimum_eV": 0.05, "height_A": 2.32, "nearest_neighbours_A": {"S": [2.41, 2.41], "Ta": [2.93, 2.94, 3.41]}}, {"hop": "climbed", "top_eV": 2.7, "images_height_A": [2.32, 1.76, 1.84, 1.7, 1.13, 0.73, -0.17, -0.93, -1.42], "images_eV": [0.09, 0.41, 0.28, 1.25, 1.45, 1.93, 2.72, 2.65, 2.44], "images_cell_moment_muB": [0, 0, 0, 0, 0, 0, 0, 0, 0], "its_dips_relaxed": [{"minimum_eV": 0.0, "height_A": 2.46, "nearest_neighbours_A": {"S": [2.35, 2.35, 2.38], "Ta": [3.17, 3.17, 3.28]}}]}, {"minimum_eV": 2.42, "height_A": -1.42, "nearest_neighbours_A": {"S": [2.38, 2.43, 2.45, 2.49], "Ta": [3.0, 3.42, 3.43]}}, {"hop": "climbed", "top_eV": 2.62, "images_height_A": [-1.42, -1.46, -1.68, -1.79, -2.03, -2.86, -2.96, -2.87, -2.68], "images_eV": [2.44, 2.64, 2.31, 1.6, 1.53, 1.08, 0.4, 0.97, -0.04], "images_cell_moment_muB": [0, 0, 0, 0, 0, 0, 0, 0, 0], "its_dips_relaxed": [{"minimum_eV": 0.3, "height_A": -2.97, "nearest_neighbours_A": {"S": [2.38, 2.4, 2.4], "Ta": [2.98]}}]}, {"minimum_eV": -0.04, "height_A": -2.68, "nearest_neighbours_A": {"S": [2.32, 2.35, 2.35], "Ta": [3.26, 3.26, 3.31]}}], "crosses_this_far_from_the_axis_A": 1.9, "higher_paths_tops_eV": [2.78]}, "structures": {"about": "Cartesian positions in Å, from rev-vdW-DF2, of the guest and of 24 of the sheet's atoms about its way.", "cell": [[13.302, 0.0, 0.0], [-6.651, 11.52, 0.0], [0.0, 0.0, 17.0]], "empty": ["Ta -1.92 1.11 -0.05", "S 0.00 0.00 -0.91", "S -1.64 2.89 1.57", "S -1.68 2.93 -1.62", "Ta 1.60 -4.81 0.00", "Ta 0.00 -2.22 -0.06", "S 1.67 -2.86 1.57", "S 1.70 -2.92 -1.63", "Ta 1.93 1.11 -0.06", "S 3.31 -0.02 1.57", "S 3.38 -0.01 -1.63", "Ta 0.00 3.83 -0.02", "S 1.64 2.88 1.57", "S 1.68 2.93 -1.63", "Ta 3.33 -1.92 -0.02", "Ta 4.97 1.02 0.00", "S -3.32 -0.02 1.57", "S -3.37 -0.01 -1.62", "Ta -1.61 -4.81 0.00", "S 0.00 -5.78 1.59", "S 0.00 -5.79 -1.59", "Ta -3.32 -1.92 -0.02", "S -1.67 -2.86 1.57", "S -1.70 -2.92 -1.63"], "landing_from_above": ["Sc 1.45 -0.83 2.43", "Ta -1.95 1.12 -0.15", "S -0.09 0.05 0.85", "S -1.69 2.90 1.50", "S -1.63 2.93 -1.71", "Ta 1.65 -4.81 -0.06", "Ta 0.01 -2.19 -0.05", "S 1.69 -3.04 1.62", "S 1.69 -2.85 -1.62", "Ta 1.90 1.09 -0.05", "S 3.48 0.06 1.62", "S 3.32 -0.03 -1.61", "Ta 0.01 3.82 -0.06", "S 1.66 2.90 1.58", "S 1.65 2.87 -1.65", "Ta 3.37 -1.94 0.02", "Ta 4.99 0.98 -0.06", "S -3.36 0.01 1.50", "S -3.36 -0.04 -1.71", "Ta -1.63 -4.78 -0.04", "S 0.00 -5.79 1.51", "S -0.01 -5.76 -1.62", "Ta -3.31 -1.92 -0.06", "S -1.68 -2.88 1.57", "S -1.66 -2.86 -1.65"], "landing_from_below": ["Sc 1.68 -0.97 -2.75", "Ta -1.59 0.92 -0.02", "S -0.12 0.07 -1.73", "S -1.63 2.81 1.56", "S -1.71 2.87 -1.54", "Ta 1.70 -4.87 0.06", "Ta -0.02 -1.85 -0.10", "S 1.61 -2.80 1.48", "S 1.65 -3.02 -1.61", "Ta 1.60 0.94 -0.10", "S 3.23 0.01 1.48", "S 3.44 0.08 -1.61", "Ta 0.00 3.81 -0.03", "S 1.63 2.78 1.52", "S 1.68 2.88 -1.61", "Ta 3.34 -1.93 -0.04", "Ta 5.07 0.96 0.06", "S -3.25 0.00 1.56", "S -3.35 0.05 -1.54", "Ta -1.69 -4.81 0.02", "S -0.02 -5.73 1.61", "S 0.00 -5.78 -1.50", "Ta -3.30 -1.90 -0.03", "S -1.60 -2.80 1.52", "S -1.66 -2.90 -1.61"], "top_of_the_path": ["Sc 0.68 -1.81 -0.33", "Ta -1.85 1.25 -0.25", "S 0.07 0.33 -1.23", "S -1.59 2.86 1.54", "S -1.67 3.14 -1.66", "Ta 1.71 -4.93 0.06", "Ta -1.15 -3.81 -1.69", "S 1.80 -2.93 1.52", "S 1.18 -3.31 -2.11", "Ta 1.91 1.30 0.08", "S 3.28 0.19 1.92", "S 3.26 -0.24 -1.25", "Ta 0.04 3.95 0.03", "S 1.62 2.97 1.74", "S 1.81 3.05 -1.53", "Ta 3.70 -1.79 0.67", "Ta 4.97 1.01 0.20", "S -3.12 -0.11 1.27", "S -3.42 0.30 -1.85", "Ta -1.57 -5.21 0.62", "S 0.28 -5.86 1.91", "S -0.02 -5.95 -1.34", "Ta -3.42 -1.81 -0.61", "S -1.47 -2.77 0.55", "S -2.43 -2.35 -2.89"]}, "run_times": ["relaxation with rev-vdW-DF2 in our DFT code (3 atoms): 9 s on 8 vCPUs (AMD EPYC).", "starting structures, relaxed by the learned potential PET-MAD-S 1.6 (47 atoms): 53 s on 4 vCPUs (AMD EPYC).", "rev-vdW-DF2 relaxations in our DFT code, with searches for lower electronic states, 31 runs (47 to 48 atoms): 70 to 355 s each on 16 vCPUs (AMD EPYC, Intel Xeon).", "a search for resting places and paths, by the learned potential PET-MAD-S 1.6 (48 atoms): 1,504 s on 8 vCPUs (AMD EPYC).", "rev-vdW-DF2 climbing elastic band in our DFT code, with a search for lower electronic states at its top, 5 runs (48 atoms): 251 to 605 s each on 16 vCPUs (AMD EPYC, Intel Xeon).", "single points in our DFT code, with searches for lower electronic states, by rev-vdW-DF2, r²SCAN+rVV10, RPBE, 6 runs (1 to 48 atoms): 42 to 1,660 s each on 16 vCPUs (AMD EPYC, Intel Xeon 6975P-C).", "single points in our DFT code, with searches for lower electronic states, by rev-vdW-DF2 (47 atoms): 118 s on 16 vCPUs (AMD EPYC).", "rev-vdW-DF2 relaxation of the solid metal in our DFT code (2 atoms): 21 s on 8 vCPUs (AMD EPYC)."]}